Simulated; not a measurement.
{"material": "amorphous Er₀.₇Si₀.₃O₁.₆₅ on monolayer WS₂", "family": "amorphous insulators on monolayer channels", "design": {"channel": "WS2", "host": "Er", "guest": "Si", "share": 0.3, "nitrogen": 0}, "what": "band alignment of amorphous Er₀.₇Si₀.₃O₁.₆₅ and monolayer WS₂, as the mean of 16 stacks", "method": "A stack is periodic, with one perfect trigonal prismatic sheet of 12 formula units between the two faces of a film of the insulator. The film was melted and quenched alone by the learned potential PET-MAD, with every mass set to 25 u, and four hydrogens on each face, which extra anions balance (two H₂O in an oxide). Restraints kept it within 21 Å, the anions apart, and each hydrogen on an anion near its face. That potential, with D3's dispersion, laid the sheet on the film and set the stack's height. Then r²SCAN+rVV10 relaxed its atoms for up to about eight steps at Γ, and r²SCAN at one other k-point lined up the sheet and the film's middle by the potentials at their atoms. The insulator's edges are medians over 6 cells of the glass alone, which PET-MAD quenched and r²SCAN relaxed. They are from PBE0 with 1/ε∞ of exact exchange, in one snapshot of PET-MAD's zero-point and 300 K vibrations. The sheet is cut from the 2H crystal, as r²SCAN+rVV10 relaxes that. Its edges are the free sheet's in HSE06, each moved as spin–orbit coupling moves r²SCAN's. The code is our DFT code, but for the crystal, the spin–orbit shifts and the glass's ε∞, which are VASP's. The optical permittivity is from r²SCAN in VASP.", "check_against_measurements": {"summary": "This method failed its check, against 20 barriers for holes by photoemission on MoS₂ and WS₂ of one or more layers. A change of insulator was 1.31 eV off (root mean square), where 0.5 was allowed and predicting no change gives 1.28. The values were 1.0 eV off, and the worst, one each of TiO₂ and ZnO, 2.5 eV. Three changes of channel on silica were 0.95 eV off, against 0.57. Six conduction edges by internal photoemission were from 0.4 eV too low to 1.4 eV too high. These figures are from before hydrogen was tethered to the anions in the melt. The channel's gap, which the barrier for electrons subtracts, is unchecked, as are the density, the permittivity and the bonds.", "properties": {}}, "known_limit": "Where our DFT code holds a lanthanide's 4f shell in the core, it uses pslibrary's PAW files with an added f projector. That projector was set by agreement with VASP, so a repeat in VASP isn't wholly independent.", "caveats": ["The barriers rest on the dipoles of the film's faces, which the potential and the assumed amount of hydrogen set, and the standard errors leave that out. The potential feels no long-range field, and nothing keeps a film unpolarised. So a stack's barriers are for the film's middle, between faces whose own can differ by 2 eV. An insulator that is grown on a sheet may meet it quite differently, and its screening of the sheet's gap isn't included.", "A stack has a gap if r²SCAN gives it over 0.3 eV at its one k-point. The others are averaged in, and the mean is unsound if they are the majority.", "The learned potential treated Er as Y. DFT has Er with its 4f shell in the core, so the edges leave out any 4f levels.", "By our own rule, a cell is partly crystallised if its cations' strongest Bragg peak is over half a perfect crystal's. Glassy ones have 0.15 to 0.4 of it, and some lie between.", "The hybrid's gaps of these glasses can miss those of real films by about 2 eV either way. Silica's is 9.9 eV against a measured 8.9 (Afanas'ev and Stesmans, 2000).", "The quick quench leaves defects in some films, such as molecules of water, or silicon with under four anions."], "percent_of_stacks_with_a_gap": 100.0, "channel_gap_ev": 2.09, "values": {"electron_barrier_ev": 2.783, "hole_barrier_ev": 1.609, "insulator_gap_ev": 6.481, "density_g_cm3": 6.982, "optical_permittivity": 3.298}, "standard_errors_of_sampling": {"electron_barrier_ev": 0.1, "hole_barrier_ev": 0.112, "insulator_gap_ev": 0.043, "density_g_cm3": 0.049, "optical_permittivity": 0.01}, "standard_deviation_between_stacks_ev": 0.373, "with_the_glass_edges_from": {"r2scan": {"electron_barrier_ev": 2.109, "hole_barrier_ev": 0.246}, "hse06": {"electron_barrier_ev": 2.443, "hole_barrier_ev": 0.934}, "dielectric_dependent_pbe0_at_rest": {"electron_barrier_ev": 2.949, "hole_barrier_ev": 1.662}}, "partly_crystallised_but_counted_with_the_rest": {"stacks": "0 of 16", "cells_of_the_glass": "0 of 6"}, "estimate_for_four_sheets": {"how": "No such stack was calculated. Four free sheets' edges are placed by the potentials at their outermost sheet's atoms, in the monolayer's line-up. They are from a 6×6 k-mesh, which can widen the gap by about 0.1 eV.", "electron_barrier_ev": 2.818, "hole_barrier_ev": 1.99, "channel_gap_ev": 1.674}, "definitions": "The barrier for holes is the channel's valence edge less the insulator's, and that for electrons is the insulator's conduction edge less the channel's. By our own rule, the glass's valence edge passes over one filled level for every 20 anions, which in oxides usually puts it 0.2 to 0.7 eV under the highest, and with nitrogen can put it further. Its conduction edge passes over up to as many empty levels that are spread over fewer than ten atoms.", "run_times": ["r²SCAN and HSE06 on the channel in our DFT code, 2 runs (3 to 12 atoms): 22 to 28 s each on 16 vCPUs (AMD EPYC, Intel Xeon).", "melt, quench and vibrations of the glass with PET-MAD, 6 runs (106 atoms): 1,964 to 2,140 s each on 4 vCPUs (AMD EPYC).", "r²SCAN relaxation of the glass in our DFT code, 6 runs (106 atoms): 131 to 493 s each on 16 vCPUs (AMD EPYC, Intel Xeon).", "levels of the glass in our DFT code, once with HSE06 and twice with dielectric-dependent PBE0, 6 runs (106 atoms): 230 to 406 s each on 16 vCPUs (AMD EPYC, Intel Xeon).", "melt and quench of the film with PET-MAD, 16 runs (126 atoms): 1,386 to 2,159 s each on 4 vCPUs (AMD EPYC).", "relaxation of the sheet on the film with PET-MAD and D3, 16 runs (162 atoms): 389 to 537 s each on 4 vCPUs (AMD EPYC).", "r²SCAN+rVV10 relaxation of the stack in our DFT code, 16 runs (162 atoms): 60 to 355 s each on 16 vCPUs (AMD EPYC, Intel Xeon)."]}